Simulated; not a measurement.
{"formula": "Ag2SnTeS2", "space_group": "Imm2", "property": "effective masses", "method": {"name": "r²SCAN+rVV10 without spin–orbit coupling or phonons, as the bare bands' conductivity masses, averaged over each edge's carriers at 300 K", "program": "The DFT code and BoltzTraP2 26.3.1"}, "notes": ["A carrier's mass is the harmonic mean over directions.", "The distance to the next band is the least at one k-point, among the states within 0.1 eV of the edge.", "The remaining notes are on the crystal's structure and ground state.", "The ground state's two gaps alone don't show whether spin–orbit coupling has inverted the bands.", "r²SCAN+rVV10 puts Cu's and Ag's filled d levels too high, so such a compound's gap is typically 0.6 to 1.1 eV too narrow, and can close."], "caution": "Some of these results are doubtful; see the notes after them.", "values": {"electron_mass_mₑ": 0.1, "electron_masses_by_direction_mₑ": {"along a": 0.077, "along c": 0.11, "along b": 0.16}, "electron_density_of_states_mass_mₑ": 0.098, "effective_density_of_conduction_states_at_300_K_per_cm3": 7.6e+17, "conduction_bottom_at": "Γ", "distance_to_the_next_conduction_band_eV": 1.62, "hole_mass_mₑ": 0.46, "hole_masses_by_direction_mₑ": {"along a": 0.2, "along c": 0.72, "along b": 17}, "hole_density_of_states_mass_mₑ": 1.0, "effective_density_of_valence_states_at_300_K_per_cm3": 2.6e+19, "valence_top_at": "Γ", "distance_to_the_next_valence_band_eV": 0.16}, "structure": {"cell": {"a": 4.295, "b": 12.354, "c": 6.049}, "sites": [["Ag", "4d", 0, 0.3155, 0], ["Sn", "2a", 0, 0, 0.0823], ["Te", "2b", 0, 0.5, 0.2836], ["S", "4d", 0, 0.166, 0.2857]], "relaxed_in": "r²SCAN+rVV10", "starting_structure": "a calculated one, made by putting other elements into a structure from the Materials Project or the Crystallography Open Database and relaxing it with the learned potential PET-OMat"}, "ground_state": {"method": "r²SCAN+rVV10", "program": "dft", "energy_above_hull_meV_per_atom": 67, "magnetic_order": "none"}, "notes_on_the_results": {"notes": ["The gap of these bands, 0.34 eV, is well under HSE06's with spin–orbit coupling, 0.93, so a light band's mass is probably too light."], "on_the_method": {"known_error": "These bands' gap is far from HSE06's, which our tests don't cover, and a light band's mass can then be off by a factor of two or more."}}, "run_times": {"this_property": ["r²SCAN+rVV10 single point with band energies (6 atoms, 135 k-points, bands at 65 k-points): 14 s on 4 vCPUs (AMD EPYC).", "r²SCAN+rVV10 single point with band energies, 5 runs (6 atoms, 135 k-points): from 10 s (bands at 182 k-points) to 28 s (bands at 320 k-points) on 16 vCPUs (AMD EPYC), summing to 81 s.", "BoltzTraP2, band interpolation and Boltzmann transport (6 atoms, 4 bands, 724 irreducible k-points): 27 s on 4 vCPUs (Intel Xeon).", "Together these used 24 vCPU-minutes."]}}